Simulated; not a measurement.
{"formula": "GaS", "space_group": "P-6m2", "property": "point defect", "of": {"defect": "Ga vacancy", "site": ["Ga", "2h", "1/3", "2/3", 0.4215]}, "method": {"name": "r²SCAN+rVV10 supercell at one k-point, searched from several starting structures in PBEsol, corrected for its size, and set against HSE06's band edges", "program": "VASP 6.6.1, with our DFT code for the band edges and the permittivity, and pydefect 0.10.1 for the correction"}, "notes": ["Charges from +3 to −1 were calculated, in a supercell of 56 atoms whose images lie 9.5 Å apart. There, at one mean-value k-point, away from Γ, VASP relaxed 17 defect structures with PBEsol, and then, with r²SCAN+rVV10, the best at each charge that the defect held. A relaxation stops, often at its first step in the second functional, once it is predicted to gain under 4 meV more in the first or 8 meV in the second, and that gain is counted. One that runs out of steps may have up to 50 meV left. The size correction (after Kumagai and Oba) uses a static permittivity of 5.4 to 9.5 by axis. Of two sites it is on the one that is lowest at a charge of +1, by 0.01 eV in PBEsol. Its other charges were started only there, and on another site its levels may differ.", "Only the nearest neighbours are listed, so longer bonds may be left out.", "The remaining notes are on the crystal's structure and ground state.", "The gap in r²SCAN+rVV10 is typically 20 to 30% too narrow, by our tests."], "caution": "Some of these results are doubtful; see the notes after them.", "values": {"host_band_gap_eV": 2.4, "stable_charges": [0, -1], "further_charges_may_be_stable": true, "transition_levels": [{"charges": "0/-1", "above_valence_band_eV": 0.11, "below_conduction_band_eV": 2.29, "kind": "shallow acceptor"}], "formation_energy_with_fermi_level_at_valence_band_top_eV": {"+1": 3.27, "0": 2.99, "-1": 3.1}, "formation_energy_with_fermi_level_in_mid_gap_eV": 1.9, "growth_for_these_energies": {"favours_the_defect": "most", "chemical_potentials_from_elements_at_0_K_eV": {"Ga": -0.57}, "in_equilibrium_with": ["solid Ga₂S₃ from the Materials Project"]}, "opposite_growth": {"chemical_potentials_from_elements_at_0_K_eV": {"Ga": 0.0}, "in_equilibrium_with": ["elemental Ga"], "adds_to_formation_energy_eV": 0.57}}, "structure": {"cell": {"a": 3.58, "c": 15.522}, "sites": [["Ga", "2g", 0, 0, 0.0785], ["Ga", "2h", "1/3", "2/3", 0.4215], ["S", "2g", 0, 0, 0.3525], ["S", "2i", "2/3", "1/3", 0.1475]], "relaxed_in": "r²SCAN+rVV10", "starting_structure": "a calculated one from the Alexandria database"}, "ground_state": {"method": "r²SCAN+rVV10", "program": "our DFT code", "energy_above_hull_meV_per_atom": 0, "magnetic_order": "none"}, "notes_on_the_results": {"notes": ["Aligned by the mean electrostatic potential, HSE06's valence-band top lies 0.29 eV below r²SCAN+rVV10's, and its conduction-band bottom 0.20 eV above r²SCAN+rVV10's, whose gap is 1.91 eV with the supercell's settings. Unless it is said below, a deep level stays put while those edges move, so its depth changes by that edge's shift.", "The level (0/−1) is shallow: no deeper state of its hole was found by a search that began in PBEsol, and a hydrogen-like model with a calculated band mass of 0.49 free-electron masses binds it by roughly 0.11 eV. No positive state was found to be stable in the gap (though the crossing (+1/−1) lies only 0.08 eV inside the valence band).", "At a charge of −1, one S atom nearby moves 1.1 Å towards the site, and then has 3 Ga at 2.39 Å.", "At a charge of +1 it or the atoms near it can rearrange, but the best such structure that was found misses being stable by 0.28 eV where it comes nearest: one S atom nearby moves 2.0 Å, into the empty site, and then has 1 S at 2.10 Å and 1 Ga at 2.35 Å.", "A separate search, for the crystal's doping limits, found this defect lower, with a formation energy at the valence-band top of 7.70 eV at a charge of −3, though perhaps on another site. So a stable charge or a level may be missing or wrong here."], "on_the_method": {"known_error": "This sort of defect wasn't checked systematically, but donors' levels deeper than 0.1 eV were 0.4 eV from measured ones on average, and anion vacancies' 0.6 eV; formation energies were 0.5 eV off for Schottky and Frenkel pairs, nearly all in halides, and a like calculation of neutral oxygen vacancies was 0.8 eV off."}}, "run_times": {"this_property": ["Our DFT code, r²SCAN single point, 2 runs (8 atoms): 7 s (98 k-points) and 10 s (363 k-points) on 4 vCPUs (AMD EPYC).", "Our DFT code, r²SCAN single point with band energies, 2 runs (8 atoms, 98 k-points): 8 s (bands at 12 k-points) and 11 s (bands at 53 k-points) on 4 vCPUs (AMD EPYC).", "Our DFT code, HSE06 single point with band energies (8 atoms, 98 k-points, bands at 3 k-points): 39 s on 16 vCPUs (AMD EPYC).", "Our DFT code, r²SCAN single point with band energies (8 atoms, 128 k-points, bands at 4 k-points): 9 s on 4 vCPUs (Intel Xeon).", "Our DFT code, r²SCAN DFPT Γ-point phonons, permittivity and Born charges with their ground state (8 atoms, 128 k-points, further k-points of its own for the field's response): 27 s on 16 vCPUs (AMD EPYC).", "pydefect, finite-size charge corrections, 17 runs: 2 to 3 s each on 4 vCPUs, summing to 46 s.", "Its runs, timed or not, include those on the perfect crystal, and any on an element, but not those behind its hull of competing phases."]}}